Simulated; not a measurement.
{"series": "Ru(PhEt)(chd)* + O* → Ru(cyclo[CH2CHCHCHCHCH])(PhEt)* + OH* (PhEt is ethylbenzene, C8H10) (chd is 1,3-cyclohexadiene, C6H8) on Ru(10-15)", "what_changes": "the layer that covers the face", "about": "These values are gathered from the members' own records, and the series may have further members that aren't given here. A pair of members is compared in the methods that have both. The methods disagree on it if two put it in opposite orders, each by more than any stated margin, and it's otherwise too close to tell if one is within that margin. Signs are counted likewise. A percentage is null where the mean size is within the margin. Agreement between methods doesn't show that they're right.", "quantities": [{"quantity": "the top above the reactants, in eV", "methods_and_checks": ["Plane-wave PAW DFT. rev-vdW-DF2 made the structures and vibrations, from starts that learned potentials proposed, and r²SCAN+rVV10, optB88-vdW and RPBE are single points on those structures. optB88-vdW is close kin to rev-vdW-DF2, so their agreement shows little. RPBE has no dispersion, so it binds large fragments too weakly, to the slab and to each other. A star marks what is adsorbed. Energies are electronic, with no zero-point energy unless they say so. PET-MAD ran with D3 dispersion. A covered cell keeps its whole layer, and no barrier to getting through that is counted. Against 15 barriers of small molecules on Ru, Rh, Ir and NiAl, derived from measurements (three are those of functionals that match molecular beams, one of them RPBE), the mean absolute error was 0.41 eV (46% of the mean size) in rev-vdW-DF2, 0.50 (55%) in r²SCAN+rVV10, 0.35 (39%) in optB88-vdW and 0.16 (18%) in RPBE. On average rev-vdW-DF2 put the 7 from the gas 0.56 eV (77%) too low, the 5 splittings on the surface 0.29 eV (31%) too low and the 3 recombinations 0.28 eV (22%) too high. In rev-vdW-DF2, 29 differences between them of over 0.2 eV (0.87 on average) were 58% off, and 86% had the right sign. So rev-vdW-DF2 missed our pass mark (0.2 eV and 25%, with differences under 50% off and 85% right in sign). RPBE met it. Trends between faces are barely tested. No measured case had a halogen, a precursor or a large ligand, or was on Mo or a silicide. That check is of clean faces. Among spectators only two values were checked, water's binding among O on Ru and CO's barrier to burning among O on Rh (with 0.44 of a layer, against the measured 0.5), and the mean absolute error was 0.18 eV (20% of the mean size) in rev-vdW-DF2, 0.33 (37%) in r²SCAN+rVV10, 0.18 (21%) in optB88-vdW and 0.27 (30%) in RPBE. These are too few for a pass."], "members": [{"member": "none", "rev-vdW-DF2": 1.47, "r²SCAN+rVV10": 1.54, "optB88-vdW": 1.62, "RPBE": 1.84}, {"member": "O*, 10 in the cell, or 5.9 a nm²", "note": "On the lowest proposed path DFT couldn't converge this step's saddle, so the barrier is only an estimate, which may be too high or too low. Its own record lists doubts. ", "r²SCAN+rVV10": 1.5, "optB88-vdW": 1.36, "RPBE": 1.27}]}]}